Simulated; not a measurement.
{"formula": "Sc6Ir5Ge", "space_group": "Immm", "property": "plasma frequency and Fermi velocity", "method": {"name": "r²SCAN", "program": "The DFT code and BoltzTraP2 26.3.1", "known_error": "In our tests on 28 metals, its plasma frequencies missed the measured ones by 13% in the median and were mostly too high, most of all in the magnets Fe and FeSn, at 1.7 and 2.6 times the measured."}, "notes": ["BoltzTraP2 interpolated the bands from 3306 irreducible k-points. The sums over the Fermi surface are at 300 K, without spin–orbit coupling. The plasma frequency is Drude's, unscreened. All electrons are taken to have one mean free path λ, which isn't calculated. Correlations that make electrons heavier are left out."], "structure": {"cell": {"a": 4.587, "b": 6.417, "c": 13.802}, "sites": [["Sc", "4g", 0, 0.2453, 0], ["Sc", "8l", 0, 0.252, 0.3314], ["Ir", "2b", 0, 0.5, 0.5], ["Ir", "4i", 0, 0, 0.1663], ["Ir", "4j", 0.5, 0, 0.3324], ["Ge", "2c", 0.5, 0.5, 0]], "relaxed_in": "r²SCAN", "starting_structure": "a calculated one from the Alexandria database"}, "values": {"plasma_frequency_eV": 3.66, "rms_fermi_velocity_1e5_m_per_s": 5.81, "resistivity_times_mean_free_path_1e-16_ohm_m2": 22.7, "lowest_plasma_frequency_eV": 3.46, "highest_plasma_frequency_eV": 3.79, "resistivity_times_mean_free_path_along_best_axis_1e-16_ohm_m2": 21.7, "resistivity_times_mean_free_path_along_worst_axis_1e-16_ohm_m2": 25.2}, "ground_state": {"method": "r²SCAN", "program": "dft", "energy_above_hull_meV_per_atom": 66, "magnetic_order": "none"}, "notes_on_the_results": {"notes": ["The plasma frequency is 3.79 eV along c, 3.73 along b and 3.46 along a, with a root mean square of 3.66. On their own k-mesh, these sums have 0.26 states per eV and atom at the Fermi level.", "The resistivity times λ is 21.7 × 10⁻¹⁶ Ω m² along c, 21.7 along b and 25.2 along a, with a harmonic mean of 22.7."]}, "run_times": {"this_property": ["r²SCAN single point with band energies, 12 runs (12 atoms, 240 k-points): from 9 s (bands at 188 k-points) to 67 s (bands at 1,102 k-points) on 16 vCPUs, summing to 6.0 min.", "BoltzTraP2, band interpolation and Boltzmann transport, 4 runs (12 atoms): from 4 s (7 bands, 77 irreducible k-points) to 14 s (8 bands, 1,178 irreducible k-points) on 4 vCPUs (AMD EPYC), summing to 34 s.", "BoltzTraP2, band interpolation and Boltzmann transport (12 atoms, 8 bands, 3,306 irreducible k-points): 48 s on 32 vCPUs (AMD EPYC).", "Together these used 2.1 vCPU-hours."]}}